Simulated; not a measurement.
{"series": "A metal's adatom takes a ligand from the terrace and desorbs (the metal and its face: Co on Co(0001); the element that it takes: I; its other ligands, which are O atoms: 0; the atoms of that element on the cell's terrace: 1)", "what_changes": "the atoms of that element that it already has", "about": "These values are gathered from the members' own records, and the series may have further members that aren't given here. A pair of members is compared in the methods that have both. The methods disagree on it if two put it in opposite orders, each by more than any stated margin, and it's otherwise too close to tell if one is within that margin. Signs are counted likewise. A percentage is null where the mean size is within the margin. Agreement between methods doesn't show that they're right.", "quantities": [{"quantity": "the barrier to the ligand's uptake, from the lowest earlier minimum, in eV", "methods_and_checks": ["Plane-wave PAW DFT on slabs in the DFT code, with no zero-point terms. A learned potential proposed the structures, r²SCAN+rVV10 converged them, and any other method is a single point on those. This sort of step hasn't been checked against measurements. In a related check of 14 measured bonds of H, O, Cl and I atoms to metals, r²SCAN+rVV10 overbound by a mean 12% (28% in the four with a halogen), where RPBE erred by 5%. The methods' agreement is therefore also counted without them. Each member's path starts from just one arrangement. So a difference of several tenths of an eV, or as much as a barrier itself, may only reflect the side from which the ligand comes, or a missed path."], "members": [{"member": "0", "note": "Its own record lists a doubt. The barrier counts from before a move of 1.3 Å to the path's start, whose own saddle wasn't located. ", "r²SCAN+rVV10": 0.16, "rev-vdW-DF2": 0.18, "RPBE": 0.13}, {"member": "1", "note": "Its own record lists a doubt.", "r²SCAN+rVV10": 0.07, "rev-vdW-DF2": 0.08, "RPBE": 0.06}], "agreement": {"margin": 0.03, "rev-vdW-DF2 against r²SCAN+rVV10": {"on_each_member's_sign": {"agree": 2, "disagree": 0}, "on_each_pair's_order": {"agree": 1, "disagree": 0}, "mean_difference": 0.015, "mean_absolute_difference_as_percent_of_the_mean_size": 13.0, "mean_absolute_difference_in_changes_between_members_as_percent_of_their_mean_size": 11.1}, "RPBE against r²SCAN+rVV10": {"on_each_member's_sign": {"agree": 2, "disagree": 0}, "on_each_pair's_order": {"agree": 1, "disagree": 0}, "mean_difference": -0.02, "mean_absolute_difference_as_percent_of_the_mean_size": 17.4, "mean_absolute_difference_in_changes_between_members_as_percent_of_their_mean_size": 22.2}}}, {"quantity": "the reaction energy of the ligand's uptake, to the lowest adsorbed product found, in eV", "methods_and_checks": ["Plane-wave PAW DFT on slabs in the DFT code, with no zero-point terms. A learned potential proposed the structures, r²SCAN+rVV10 converged them, and any other method is a single point on those. This sort of step hasn't been checked against measurements. In a related check of 14 measured bonds of H, O, Cl and I atoms to metals, r²SCAN+rVV10 overbound by a mean 12% (28% in the four with a halogen), where RPBE erred by 5%. The methods' agreement is therefore also counted without them."], "members": [{"member": "0", "note": "Its own record lists a doubt.", "r²SCAN+rVV10": 0.02, "rev-vdW-DF2": 0.16, "RPBE": 0.07}, {"member": "1", "note": "Its own record lists a doubt.", "r²SCAN+rVV10": -0.07, "rev-vdW-DF2": -0.12, "RPBE": -0.12}], "agreement": {"margin": 0.03, "rev-vdW-DF2 against r²SCAN+rVV10": {"on_each_member's_sign": {"agree": 1, "disagree": 0, "too_close_to_tell": 1}, "on_each_pair's_order": {"agree": 1, "disagree": 0}, "mean_difference": 0.045, "mean_absolute_difference_as_percent_of_the_mean_size": 211.1, "mean_absolute_difference_in_changes_between_members_as_percent_of_their_mean_size": 211.1}, "RPBE against r²SCAN+rVV10": {"on_each_member's_sign": {"agree": 1, "disagree": 0, "too_close_to_tell": 1}, "on_each_pair's_order": {"agree": 1, "disagree": 0}, "mean_difference": 0.0, "mean_absolute_difference_as_percent_of_the_mean_size": 111.1, "mean_absolute_difference_in_changes_between_members_as_percent_of_their_mean_size": 111.1}}}, {"quantity": "the desorption energy of the lowest adsorbed product found, in eV", "methods_and_checks": ["Plane-wave PAW DFT on slabs in the DFT code, with no zero-point terms. A learned potential proposed the structures, r²SCAN+rVV10 converged them, and any other method is a single point on those. This sort of step hasn't been checked against measurements. In a related check of 14 measured bonds of H, O, Cl and I atoms to metals, r²SCAN+rVV10 overbound by a mean 12% (28% in the four with a halogen), where RPBE erred by 5%. The methods' agreement is therefore also counted without them."], "members": [{"member": "0", "note": "Its own record lists a doubt.", "r²SCAN+rVV10": 4.13, "rev-vdW-DF2": 4.06, "RPBE": 2.95}, {"member": "1", "note": "Its own record lists a doubt.", "r²SCAN+rVV10": 4.14, "rev-vdW-DF2": 4.15, "RPBE": 2.51}], "agreement": {"margin": 0.03, "all methods but RPBE": {"on_each_member's_sign": {"agree": 2, "disagree": 0}, "on_each_pair's_order": {"agree": 0, "disagree": 0, "too_close_to_tell": 1}}, "all methods": {"on_each_member's_sign": {"agree": 2, "disagree": 0}, "on_each_pair's_order": {"agree": 0, "disagree": 1}}, "rev-vdW-DF2 against r²SCAN+rVV10": {"on_each_member's_sign": {"agree": 2, "disagree": 0}, "on_each_pair's_order": {"agree": 0, "disagree": 0, "too_close_to_tell": 1}, "mean_difference": -0.03, "mean_absolute_difference_as_percent_of_the_mean_size": 1.0, "mean_absolute_difference_in_changes_between_members_as_percent_of_their_mean_size": null}, "RPBE against r²SCAN+rVV10": {"on_each_member's_sign": {"agree": 2, "disagree": 0}, "on_each_pair's_order": {"agree": 0, "disagree": 0, "too_close_to_tell": 1}, "mean_difference": -1.4, "mean_absolute_difference_as_percent_of_the_mean_size": 34.0, "mean_absolute_difference_in_changes_between_members_as_percent_of_their_mean_size": null}}}, {"quantity": "the reaction energy, to the product in the gas, in eV", "methods_and_checks": ["Plane-wave PAW DFT on slabs in the DFT code, with no zero-point terms. A learned potential proposed the structures, r²SCAN+rVV10 converged them, and any other method is a single point on those. This sort of step hasn't been checked against measurements. In a related check of 14 measured bonds of H, O, Cl and I atoms to metals, r²SCAN+rVV10 overbound by a mean 12% (28% in the four with a halogen), where RPBE erred by 5%. The methods' agreement is therefore also counted without them."], "members": [{"member": "0", "note": "Its own record lists a doubt.", "r²SCAN+rVV10": 4.16, "rev-vdW-DF2": 4.22, "RPBE": 3.02}, {"member": "1", "note": "Its own record lists a doubt.", "r²SCAN+rVV10": 4.07, "rev-vdW-DF2": 4.03, "RPBE": 2.39}], "agreement": {"margin": 0.03, "all methods but RPBE": {"on_each_member's_sign": {"agree": 2, "disagree": 0}, "on_each_pair's_order": {"agree": 1, "disagree": 0}}, "all methods": {"on_each_member's_sign": {"agree": 2, "disagree": 0}, "on_each_pair's_order": {"agree": 1, "disagree": 0}}, "rev-vdW-DF2 against r²SCAN+rVV10": {"on_each_member's_sign": {"agree": 2, "disagree": 0}, "on_each_pair's_order": {"agree": 1, "disagree": 0}, "mean_difference": 0.01, "mean_absolute_difference_as_percent_of_the_mean_size": 1.2, "mean_absolute_difference_in_changes_between_members_as_percent_of_their_mean_size": 111.1}, "RPBE against r²SCAN+rVV10": {"on_each_member's_sign": {"agree": 2, "disagree": 0}, "on_each_pair's_order": {"agree": 1, "disagree": 0}, "mean_difference": -1.41, "mean_absolute_difference_as_percent_of_the_mean_size": 34.3, "mean_absolute_difference_in_changes_between_members_as_percent_of_their_mean_size": 600.0}}}]}